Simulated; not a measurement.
{"material": "amorphous Hf₀.₆Be₀.₄O₁.₆ on GaN", "family": "amorphous insulators on GaN and silicon carbide", "design": {"channel": "GaN", "host": "Hf", "guest": "Be", "share": 0.4, "nitrogen": 0}, "what": "one cell of amorphous Hf₀.₆Be₀.₄O₁.₆", "formula": "Be17Hf26O69", "method": "Quenched from the melt with the learned potential PET-MAD, which also gave the vibrations, and relaxed with its cell in r²SCAN (our DFT code). The gap with vibrations is from one snapshot, so its difference from the gap at rest is noisy. A gap is at Γ. It passes over one filled level for every 20 anions, and up to as many empty ones that are spread over fewer than ten atoms. The optical permittivity is from r²SCAN in VASP.", "check_against_measurements": {"summary": "Barriers for holes were compared with 18 photoemission values from three groups, mostly of simple oxides on GaN. A change of insulator within one group's values was 0.63 eV off, against 1.03 eV for predicting no change, but among the metal oxides alone it was hardly better than predicting no change. Barriers for electrons failed the same check (1.6 eV off, no better than no change), and oxynitrides, the interface's own dipole and the other properties are unchecked.", "properties": {"barrier for holes": {"bar": "missed, with an error in a change of 0.63 eV, where 0.5 was allowed and predicting no change gives 1.03", "least_change_taken_as_resolved": "0.65 eV"}}, "failed": {"barrier for electrons": "an error in a change of 1.63 eV, against a bar of 0.50 and 1.60 for predicting no change"}}, "known_limit": "Against 12 measured cases on GaN and SiC, ten of this method's conduction edges were within about 0.8 eV, as often high as low. MgO's was about 3 eV too low, and that of an oxide of Al and Ti 1.5 eV too high. So a change in the barrier for electrons between insulators was no better than predicting none.", "caveats": ["By our own rule, a cell is partly crystallised if its cations' strongest Bragg peak is over half a perfect crystal's. Glassy ones have 0.15 to 0.4 of it, and some lie between.", "The hybrid's gaps of these glasses can miss those of real films by about 2 eV either way. Silica's is 9.9 eV against a measured 8.9 (Afanas'ev and Stesmans, 2000), and MgO's barriers on GaN are 2.3 eV for holes and 0.1 for electrons, against a measured 1.2 and 2.8 (Supardan and colleagues, 2019)."], "quench_ps": 14.4, "partly_crystallised": false, "density_g_cm3": 7.497, "optical_permittivity_zz": 3.756, "gap_ev": {"r2scan": 4.768, "hse06": 5.877, "dielectric_dependent_pbe0": 6.793, "dielectric_dependent_pbe0_with_vibrations": 6.519}, "cations": {"Be": {"anions_around": 3.647, "median_bond_angstrom": 1.607}, "Hf": {"anions_around": 6.5, "median_bond_angstrom": 2.118}}, "largest_force_left_ev_angstrom": 0.037, "structure_from_learned_potential": {"lattice_angstrom": [[10.963, 0.0, 0.0], [0.0, 10.963, 0.0], [0.0, 0.0, 10.963]], "sites_fractional": [["O", 0.6739, 0.6209, 0.0205], ["O", 0.4034, 0.0586, 0.2553], ["Hf", 0.9534, 0.2269, 0.4949], ["Hf", 0.042, 0.8741, 0.8979], ["Be", 0.0728, 0.437, 0.5523], ["O", 0.1335, 0.9352, 0.4618], ["O", 0.0452, 0.2998, 0.8522], ["Hf", 0.1179, 0.7655, 0.3826], ["Be", 0.3237, 0.4882, 0.5062], ["O", 0.4429, 0.7141, 0.0757], ["Be", 0.6916, 0.3364, 0.3793], ["O", 0.0444, 0.1635, 0.3507], ["Hf", 0.8098, 0.0365, 0.0363], ["Be", 0.2518, 0.2638, 0.5365], ["Be", 0.3414, 0.082, 0.5636], ["Be", 0.4659, 0.5636, 0.7105], ["Hf", 0.9207, 0.4378, 0.8434], ["O", 0.4039, 0.5883, 0.4138], ["Be", 0.3527, 0.7265, 0.4523], ["O", 0.7905, 0.8793, 0.134], ["O", 0.9905, 0.7646, 0.0441], ["O", 0.8178, 0.5557, 0.5793], ["Hf", 0.5897, 0.641, 0.4415], ["Hf", 0.4135, 0.2189, 0.3571], ["O", 0.8718, 0.9357, 0.8736], ["O", 0.9726, 0.8493, 0.2869], ["O", 0.8041, 0.3429, 0.7403], ["Be", 0.459, 0.9193, 0.5896], ["O", 0.2957, 0.7629, 0.3179], ["O", 0.2359, 0.8345, 0.929], ["O", 0.1478, 0.0292, 0.8557], ["O", 0.2357, 0.7476, 0.5466], ["O", 0.5935, 0.2591, 0.6642], ["O", 0.324, 0.954, 0.623], ["Hf", 0.836, 0.8888, 0.4102], ["Hf", 0.0603, 0.1428, 0.1695], ["Hf", 0.6889, 0.425, 0.6166], ["O", 0.9968, 0.988, 0.0698], ["O", 0.669, 0.4771, 0.4213], ["O", 0.7874, 0.3836, 0.9693], ["O", 0.4691, 0.0637, 0.48], ["Be", 0.891, 0.024, 0.6094], ["O", 0.0044, 0.1091, 0.6377], ["O", 0.5665, 0.9753, 0.6613], ["O", 0.576, 0.5921, 0.6173], ["O", 0.6276, 0.8331, 0.9199], ["Hf", 0.6507, 0.6523, 0.8388], ["Hf", 0.6241, 0.7879, 0.0992], ["O", 0.9878, 0.6934, 0.4976], ["O", 0.1793, 0.0197, 0.2388], ["Hf", 0.8884, 0.5656, 0.3953], ["O", 0.5482, 0.7377, 0.2757], ["O", 0.849, 0.5596, 0.2025], ["O", 0.2723, 0.2765, 0.8588], ["O", 0.6701, 0.1249, 0.1404], ["Be", 0.2221, 0.8898, 0.5616], ["Be", 0.7623, 0.2169, 0.1864], ["O", 0.6031, 0.4647, 0.7938], ["Be", 0.3809, 0.2174, 0.7932], ["O", 0.5288, 0.4945, 0.1963], ["O", 0.5392, 0.94, 0.1384], ["Hf", 0.1979, 0.3914, 0.9737], ["O", 0.1551, 0.2756, 0.1064], ["O", 0.2582, 0.14, 0.4523], ["O", 0.0271, 0.5105, 0.6873], ["O", 0.4716, 0.8094, 0.4888], ["O", 0.8377, 0.6046, 0.8248], ["O", 0.3493, 0.5235, 0.649], ["O", 0.3292, 0.0407, 0.0347], ["O", 0.2138, 0.5551, 0.8552], ["Hf", 0.1345, 0.1858, 0.7487], ["Hf", 0.3814, 0.6147, 0.2137], ["Hf", 0.6483, 0.2885, 0.8577], ["Hf", 0.7029, 0.4616, 0.1168], ["O", 0.5858, 0.2402, 0.3956], ["O", 0.35, 0.4704, 0.0534], ["Be", 0.2592, 0.9763, 0.9332], ["Hf", 0.8934, 0.7011, 0.666], ["O", 0.8846, 0.1791, 0.1293], ["Be", 0.9422, 0.8646, 0.1441], ["O", 0.9693, 0.4106, 0.4498], ["Be", 0.462, 0.392, 0.1079], ["O", 0.3418, 0.351, 0.4632], ["O", 0.0271, 0.4778, 0.0011], ["O", 0.1183, 0.2993, 0.5866], ["Be", 0.2974, 0.024, 0.1704], ["Hf", 0.184, 0.608, 0.674], ["O", 0.4206, 0.267, 0.1767], ["Hf", 0.6985, 0.9471, 0.7806], ["O", 0.0546, 0.6071, 0.3014], ["O", 0.4574, 0.6562, 0.8237], ["O", 0.0542, 0.7566, 0.7548], ["O", 0.8851, 0.8801, 0.5859], ["O", 0.7484, 0.337, 0.2487], ["O", 0.6659, 0.9602, 0.3894], ["O", 0.4846, 0.1812, 0.8817], ["Hf", 0.4975, 0.1347, 0.0682], ["O", 0.7737, 0.0747, 0.6728], ["O", 0.3169, 0.1874, 0.664], ["O", 0.575, 0.3345, 0.029], ["Hf", 0.022, 0.6072, 0.1234], ["Hf", 0.6477, 0.1256, 0.5435], ["Be", 0.1581, 0.0576, 0.384], ["O", 0.211, 0.636, 0.1139], ["O", 0.8497, 0.0703, 0.4605], ["O", 0.7717, 0.2858, 0.5026], ["Hf", 0.3175, 0.6721, 0.9494], ["O", 0.7017, 0.1037, 0.904], ["O", 0.7249, 0.7722, 0.7155], ["O", 0.7577, 0.7184, 0.4065], ["O", 0.1796, 0.521, 0.5116], ["Hf", 0.5048, 0.9209, 0.3291]]}, "structure_after_r2scan": {"lattice_angstrom": [[11.05, -0.004, 0.236], [-0.004, 10.915, -0.043], [0.236, -0.043, 10.837]], "sites_fractional": [["O", 0.671, 0.6068, 0.0169], ["O", 0.4047, 0.0444, 0.2629], ["Hf", 0.9511, 0.2383, 0.5106], ["Hf", 0.0422, 0.8838, 0.9004], ["Be", 0.0741, 0.4468, 0.5449], ["O", 0.1326, 0.9409, 0.4697], ["O", 0.0549, 0.3095, 0.8496], ["Hf", 0.1178, 0.7728, 0.3817], ["Be", 0.3196, 0.4934, 0.4956], ["O", 0.4407, 0.7029, 0.0766], ["Be", 0.6899, 0.3422, 0.3748], ["O", 0.0435, 0.1639, 0.3655], ["Hf", 0.8028, 0.0302, 0.0503], ["Be", 0.2515, 0.2696, 0.5286], ["Be", 0.3443, 0.0864, 0.5623], ["Be", 0.4518, 0.5747, 0.6978], ["Hf", 0.9201, 0.4341, 0.8377], ["O", 0.4065, 0.5896, 0.4083], ["Be", 0.3504, 0.7286, 0.4414], ["O", 0.7909, 0.8679, 0.1322], ["O", 0.9956, 0.7675, 0.0465], ["O", 0.8186, 0.5631, 0.5817], ["Hf", 0.5873, 0.6446, 0.4394], ["Hf", 0.4178, 0.2157, 0.3515], ["O", 0.8697, 0.9395, 0.8791], ["O", 0.9699, 0.8646, 0.2938], ["O", 0.8301, 0.3401, 0.7095], ["Be", 0.464, 0.9288, 0.5807], ["O", 0.2897, 0.7513, 0.3099], ["O", 0.2349, 0.8391, 0.9292], ["O", 0.1523, 0.0365, 0.8599], ["O", 0.2355, 0.7539, 0.5438], ["O", 0.5942, 0.2659, 0.6549], ["O", 0.3267, 0.9588, 0.6244], ["Hf", 0.8443, 0.8886, 0.4372], ["Hf", 0.0559, 0.1404, 0.1797], ["Hf", 0.697, 0.426, 0.6105], ["O", 0.9954, 0.989, 0.072], ["O", 0.6798, 0.4859, 0.4158], ["O", 0.7947, 0.3556, 0.9568], ["O", 0.4763, 0.0628, 0.4825], ["Be", 0.8802, 0.0461, 0.6397], ["O", 0.9991, 0.1211, 0.6575], ["O", 0.5815, 0.9651, 0.6503], ["O", 0.5709, 0.5837, 0.6167], ["O", 0.626, 0.8199, 0.9133], ["Hf", 0.6451, 0.6354, 0.8341], ["Hf", 0.6273, 0.7757, 0.0938], ["O", 0.9693, 0.725, 0.4968], ["O", 0.1806, 0.0225, 0.2404], ["Hf", 0.8806, 0.5723, 0.3944], ["O", 0.5618, 0.7391, 0.2724], ["O", 0.8437, 0.5598, 0.2008], ["O", 0.2774, 0.2793, 0.8622], ["O", 0.6629, 0.12, 0.1594], ["Be", 0.224, 0.8953, 0.5645], ["Be", 0.7548, 0.209, 0.2034], ["O", 0.6345, 0.4501, 0.7955], ["Be", 0.3848, 0.2239, 0.7871], ["O", 0.5274, 0.4809, 0.1897], ["O", 0.5473, 0.9336, 0.1272], ["Hf", 0.1934, 0.3951, 0.9758], ["O", 0.1398, 0.2778, 0.1071], ["O", 0.2618, 0.1403, 0.4525], ["O", 0.0255, 0.5222, 0.6817], ["O", 0.4692, 0.8135, 0.4795], ["O", 0.8413, 0.604, 0.8332], ["O", 0.3419, 0.5271, 0.6399], ["O", 0.3379, 0.0368, 0.034], ["O", 0.2135, 0.5613, 0.8539], ["Hf", 0.1426, 0.1907, 0.7482], ["Hf", 0.3759, 0.5946, 0.2064], ["Hf", 0.6616, 0.2586, 0.8336], ["Hf", 0.6989, 0.4437, 0.101], ["O", 0.5847, 0.2452, 0.3971], ["O", 0.3492, 0.4556, 0.0595], ["Be", 0.2611, 0.9807, 0.9342], ["Hf", 0.8938, 0.7021, 0.6778], ["O", 0.8781, 0.1628, 0.1583], ["Be", 0.9418, 0.8662, 0.1489], ["O", 0.9685, 0.4193, 0.4512], ["Be", 0.4624, 0.3758, 0.1013], ["O", 0.3374, 0.3558, 0.4483], ["O", 0.0203, 0.4804, 0.9969], ["O", 0.1207, 0.3082, 0.5843], ["Be", 0.3032, 0.022, 0.1731], ["Hf", 0.181, 0.6156, 0.6738], ["O", 0.4227, 0.2521, 0.1706], ["Hf", 0.704, 0.9321, 0.7766], ["O", 0.044, 0.6191, 0.302], ["O", 0.4547, 0.6449, 0.8229], ["O", 0.0568, 0.7634, 0.7551], ["O", 0.8623, 0.8984, 0.6309], ["O", 0.7442, 0.3393, 0.2417], ["O", 0.6824, 0.9671, 0.3903], ["O", 0.4895, 0.1755, 0.8611], ["Hf", 0.5104, 0.1218, 0.0512], ["O", 0.7573, 0.1053, 0.7075], ["O", 0.321, 0.1976, 0.6579], ["O", 0.5788, 0.3182, 0.0175], ["Hf", 0.0124, 0.6075, 0.1223], ["Hf", 0.6538, 0.1251, 0.5385], ["Be", 0.1578, 0.0618, 0.3889], ["O", 0.2068, 0.6215, 0.1074], ["O", 0.8471, 0.0736, 0.4928], ["O", 0.7714, 0.2877, 0.4869], ["Hf", 0.3125, 0.6777, 0.9507], ["O", 0.6757, 0.0797, 0.9295], ["O", 0.7176, 0.7535, 0.711], ["O", 0.7528, 0.7274, 0.4165], ["O", 0.1773, 0.5341, 0.5012], ["Hf", 0.5253, 0.9239, 0.3233]]}, "run_times": ["r²SCAN and HSE06 on the channel's crystal in our DFT code (4 atoms): 11 s on 16 vCPUs (Intel Xeon).", "melt, quench and vibrations of the glass with PET-MAD, 6 runs (112 atoms): 1,056 to 1,323 s each on 4 vCPUs (Intel Xeon).", "r²SCAN relaxation of the glass in our DFT code, 6 runs (112 atoms): 329 to 565 s each on 16 vCPUs (Intel Xeon).", "levels of the glass in our DFT code, once with HSE06 and twice with dielectric-dependent PBE0, 6 runs (112 atoms): 555 to 1,049 s each on 16 vCPUs (Intel Xeon).", "melt and quench of the insulator on the channel with PET-MAD, 10 runs (294 atoms): 587 to 2,249 s each on 16 vCPUs (AMD EPYC, Intel Xeon).", "r²SCAN relaxation of the stack in our DFT code, 10 runs (384 atoms): 339 to 1,021 s each on 16 vCPUs (Intel Xeon)."]}